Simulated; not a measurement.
{"series": "On fluorinated monoclinic HfO₂(-111), with 18.3 F per nm², one Hf atom takes one OH after another", "what_changes": "their number", "about": "These values are gathered from the members' own records, and the series may have further members that aren't given here. A pair of members is compared in the methods that have both. The methods disagree on it if two put it in opposite orders, each by more than any stated margin, and it's otherwise too close to tell if one is within that margin. Signs are counted likewise. A percentage is null where the mean size is within the margin. Agreement between methods doesn't show that they're right.", "quantities": [{"quantity": "the energy to take up the last ligand from its acid, in eV", "methods_and_checks": ["A model of a step in thermal atomic layer etching. Materials and reagents are varied systematically, so this pair needn't be a known or workable etch. Each value is the energy of its equation's right side less the left, so a large positive one is a very unfavourable step. What isn't in square brackets is a gas. Each gas is the one written molecule, though some would condense or form dimers, as those of Al and Ga do strongly. Plane-wave PAW DFT, with no zero-point terms. Learned potentials proposed the structures, r²SCAN+rVV10 converged them, and any other method is a single point on those. RPBE has no dispersion term, so can put a state that dispersion binds, as it does a large adsorbed molecule, far too high. This sort missed our check against the temperatures at which chlorosilanes and TiCl₄ begin to etch fluoride powders, which tests only an order. Over 17 cases, the energy of an atom's whole removal from one flat face in r²SCAN+rVV10 put 28 of 38 like pairs (74%) in the measured order, where the mark was 75% and chance gives 50%. Those cases rest on seven slabs, and no other ligand or sort of surface was tested. With two or more ligands on the atom, one search alone can miss a far lower form. "], "members": [{"member": "1", "note": "[surface] + H₂O → [Hf with 1 OH] + HF. It starts from a rebuilt surface, 1.19 eV below the prepared one in r²SCAN+rVV10, in which the Hf atom has already come out onto the surface, 6.3 Å from its site, and has 6 F as neighbours. An O and an F have also traded sites 8 Å from that atom, which gives 0.2 eV of that gain. With 1 OH, 1 of the surface's own O has changed site. That state's energy includes this, on which the methods can differ much. With 1 OH, the Hf atom has moved 6.5 Å from its place in the rebuilt surface. The whole face can rebuild to a lower form. Its own record lists a doubt.", "r²SCAN+rVV10": 0.14, "HSE06-D3(BJ)": 0.26, "rev-vdW-DF2": 0.35, "RPBE": 1.23, "ωB97M-V": 0.04}, {"member": "2", "note": "[Hf with 1 OH] + H₂O → [Hf with 2 OH] + HF. It starts from a rebuilt surface, 1.19 eV below the prepared one in r²SCAN+rVV10, in which the Hf atom has already come out onto the surface, 6.3 Å from its site, and has 6 F as neighbours. An O and an F have also traded sites 8 Å from that atom, which gives 0.2 eV of that gain. With 1 OH, 1 of the surface's own O has changed site. That state's energy includes this, on which the methods can differ much. With 1 OH, the Hf atom has moved 6.5 Å from its place in the rebuilt surface. With 2 OH, 1 of the surface's own O has changed site. That state's energy includes this, on which the methods can differ much. With 2 OH, the Hf atom has sunk back towards the slab, which undoes part of the rebuilding. The whole face can rebuild to a lower form. Its own record lists a doubt.", "r²SCAN+rVV10": 0.15, "HSE06-D3(BJ)": 0.32, "rev-vdW-DF2": 0.5, "ωB97M-V": 0.25}, {"member": "3", "note": "[Hf with 2 OH] + H₂O → [Hf with 3 OH] + HF. It starts from a rebuilt surface, 1.19 eV below the prepared one in r²SCAN+rVV10, in which the Hf atom has already come out onto the surface, 6.3 Å from its site, and has 6 F as neighbours. An O and an F have also traded sites 8 Å from that atom, which gives 0.2 eV of that gain. With 2 OH, 1 of the surface's own O has changed site. That state's energy includes this, on which the methods can differ much. With 2 OH, the Hf atom has sunk back towards the slab, which undoes part of the rebuilding. With 3 OH, 1 of the surface's own O has changed site. That state's energy includes this, on which the methods can differ much. With 3 OH, the Hf atom has sunk back towards the slab, which undoes part of the rebuilding. The whole face can rebuild to a lower form. Its own record lists a doubt.", "r²SCAN+rVV10": 0.15, "HSE06-D3(BJ)": 0.07, "ωB97M-V": 0.08}, {"member": "4", "note": "[Hf with 3 OH] + H₂O → [Hf with 4 OH] + HF. It starts from a rebuilt surface, 1.19 eV below the prepared one in r²SCAN+rVV10, in which the Hf atom has already come out onto the surface, 6.3 Å from its site, and has 6 F as neighbours. An O and an F have also traded sites 8 Å from that atom, which gives 0.2 eV of that gain. With 3 OH, 1 of the surface's own O has changed site. That state's energy includes this, on which the methods can differ much. With 3 OH, the Hf atom has sunk back towards the slab, which undoes part of the rebuilding. On the surface HfH₄O₄F₂ is held as an anion, with a Bader charge of -1.3. With 4 OH, 1 OH lies under the surface, and no way there was calculated. So that state's energy isn't that of binding on top. With 4 OH, 1 of the surface's own O has changed site. That state's energy includes this, on which the methods can differ much. With 4 OH, the Hf atom has sunk back towards the slab, which undoes part of the rebuilding. By a learned potential, the surface with 4 OH on its Hf atom and 4 F fewer is metastable by about 0.6 eV. The whole face can rebuild to a lower form. Its own record lists a doubt.", "r²SCAN+rVV10": 0.43, "HSE06-D3(BJ)": 0.06, "rev-vdW-DF2": 0.1, "ωB97M-V": 0.39}]}, {"quantity": "the energy for the atom to leave with its ligands, in eV", "methods_and_checks": ["A model of a step in thermal atomic layer etching. Materials and reagents are varied systematically, so this pair needn't be a known or workable etch. Each value is the energy of its equation's right side less the left, so a large positive one is a very unfavourable step. What isn't in square brackets is a gas. Each gas is the one written molecule, though some would condense or form dimers, as those of Al and Ga do strongly. Plane-wave PAW DFT, with no zero-point terms. Learned potentials proposed the structures, r²SCAN+rVV10 converged them, and any other method is a single point on those. RPBE has no dispersion term, so can put a state that dispersion binds, as it does a large adsorbed molecule, far too high. This sort missed our check against the temperatures at which chlorosilanes and TiCl₄ begin to etch fluoride powders, which tests only an order. Over 17 cases, the energy of an atom's whole removal from one flat face in r²SCAN+rVV10 put 28 of 38 like pairs (74%) in the measured order, where the mark was 75% and chance gives 50%. Those cases rest on seven slabs, and no other ligand or sort of surface was tested. With two or more ligands on the atom, one search alone can miss a far lower form. "], "members": [{"member": "1", "note": "[Hf with 1 OH] → [vacancy] + HfF₃(OH). It starts from a rebuilt surface, 1.19 eV below the prepared one in r²SCAN+rVV10, in which the Hf atom has already come out onto the surface, 6.3 Å from its site, and has 6 F as neighbours. An O and an F have also traded sites 8 Å from that atom, which gives 0.2 eV of that gain. With 1 OH, 1 of the surface's own O has changed site. That state's energy includes this, on which the methods can differ much. With 1 OH, the Hf atom has moved 6.5 Å from its place in the rebuilt surface. The whole face can rebuild to a lower form. Its own record lists a doubt.", "r²SCAN+rVV10": 3.13, "HSE06-D3(BJ)": 2.78, "rev-vdW-DF2": 2.31, "RPBE": 0.33, "ωB97M-V": 3.27}, {"member": "2", "note": "[Hf with 2 OH] → [vacancy] + HfF₂(OH)₂. It starts from a rebuilt surface, 1.19 eV below the prepared one in r²SCAN+rVV10, in which the Hf atom has already come out onto the surface, 6.3 Å from its site, and has 6 F as neighbours. An O and an F have also traded sites 8 Å from that atom, which gives 0.2 eV of that gain. With 2 OH, 1 of the surface's own O has changed site. That state's energy includes this, on which the methods can differ much. With 2 OH, the Hf atom has sunk back towards the slab, which undoes part of the rebuilding. The whole face can rebuild to a lower form. Its own record lists a doubt.", "r²SCAN+rVV10": 3.52, "HSE06-D3(BJ)": 2.96, "rev-vdW-DF2": 2.34, "ωB97M-V": 3.52}, {"member": "3", "note": "[Hf with 3 OH] → [vacancy] + HfF(OH)₃. It starts from a rebuilt surface, 1.19 eV below the prepared one in r²SCAN+rVV10, in which the Hf atom has already come out onto the surface, 6.3 Å from its site, and has 6 F as neighbours. An O and an F have also traded sites 8 Å from that atom, which gives 0.2 eV of that gain. With 3 OH, 1 of the surface's own O has changed site. That state's energy includes this, on which the methods can differ much. With 3 OH, the Hf atom has sunk back towards the slab, which undoes part of the rebuilding. The whole face can rebuild to a lower form. Its own record lists a doubt.", "r²SCAN+rVV10": 3.96, "HSE06-D3(BJ)": 3.45, "rev-vdW-DF2": 2.78, "ωB97M-V": 4.0}, {"member": "4", "note": "[Hf with 4 OH] → [vacancy] + Hf(OH)₄. It starts from a rebuilt surface, 1.19 eV below the prepared one in r²SCAN+rVV10, in which the Hf atom has already come out onto the surface, 6.3 Å from its site, and has 6 F as neighbours. An O and an F have also traded sites 8 Å from that atom, which gives 0.2 eV of that gain. On the surface HfH₄O₄F₂ is held as an anion, with a Bader charge of -1.3. With 4 OH, 1 OH lies under the surface, and no way there was calculated. So that state's energy isn't that of binding on top. With 4 OH, 1 of the surface's own O has changed site. That state's energy includes this, on which the methods can differ much. With 4 OH, the Hf atom has sunk back towards the slab, which undoes part of the rebuilding. By a learned potential, the surface with 4 OH on its Hf atom and 4 F fewer is metastable by about 0.6 eV. The whole face can rebuild to a lower form. Its own record lists a doubt.", "r²SCAN+rVV10": 4.17, "HSE06-D3(BJ)": 4.0, "rev-vdW-DF2": 3.31, "RPBE": 0.75, "ωB97M-V": 4.22}]}, {"quantity": "the energy of the whole removal from this site, in eV", "methods_and_checks": ["A model of a step in thermal atomic layer etching. Materials and reagents are varied systematically, so this pair needn't be a known or workable etch. Each value is the energy of its equation's right side less the left, so a large positive one is a very unfavourable step. What isn't in square brackets is a gas. Each gas is the one written molecule, though some would condense or form dimers, as those of Al and Ga do strongly. Plane-wave PAW DFT, with no zero-point terms. Learned potentials proposed the structures, r²SCAN+rVV10 converged them, and any other method is a single point on those. RPBE has no dispersion term, so can put a state that dispersion binds, as it does a large adsorbed molecule, far too high. This sort missed our check against the temperatures at which chlorosilanes and TiCl₄ begin to etch fluoride powders, which tests only an order. Over 17 cases, the energy of an atom's whole removal from one flat face in r²SCAN+rVV10 put 28 of 38 like pairs (74%) in the measured order, where the mark was 75% and chance gives 50%. Those cases rest on seven slabs, and no other ligand or sort of surface was tested. With two or more ligands on the atom, one search alone can miss a far lower form. "], "members": [{"member": "1", "note": "[surface] + H₂O → [vacancy] + HfF₃(OH) + HF. It starts from a rebuilt surface, 1.19 eV below the prepared one in r²SCAN+rVV10, in which the Hf atom has already come out onto the surface, 6.3 Å from its site, and has 6 F as neighbours. An O and an F have also traded sites 8 Å from that atom, which gives 0.2 eV of that gain. The whole face can rebuild to a lower form. Its own record lists a doubt.", "r²SCAN+rVV10": 3.27, "HSE06-D3(BJ)": 3.04, "rev-vdW-DF2": 2.67, "RPBE": 1.56, "ωB97M-V": 3.31}, {"member": "2", "note": "[surface] + 2 H₂O → [vacancy] + HfF₂(OH)₂ + 2 HF. It starts from a rebuilt surface, 1.19 eV below the prepared one in r²SCAN+rVV10, in which the Hf atom has already come out onto the surface, 6.3 Å from its site, and has 6 F as neighbours. An O and an F have also traded sites 8 Å from that atom, which gives 0.2 eV of that gain. The whole face can rebuild to a lower form. Its own record lists a doubt.", "r²SCAN+rVV10": 3.81, "HSE06-D3(BJ)": 3.54, "rev-vdW-DF2": 3.19, "RPBE": 2.14, "ωB97M-V": 3.81}, {"member": "3", "note": "[surface] + 3 H₂O → [vacancy] + HfF(OH)₃ + 3 HF. It starts from a rebuilt surface, 1.19 eV below the prepared one in r²SCAN+rVV10, in which the Hf atom has already come out onto the surface, 6.3 Å from its site, and has 6 F as neighbours. An O and an F have also traded sites 8 Å from that atom, which gives 0.2 eV of that gain. The whole face can rebuild to a lower form. Its own record lists a doubt.", "r²SCAN+rVV10": 4.39, "HSE06-D3(BJ)": 4.1, "rev-vdW-DF2": 3.75, "RPBE": 2.74, "ωB97M-V": 4.37}, {"member": "4", "note": "[surface] + 4 H₂O → [vacancy] + Hf(OH)₄ + 4 HF. It starts from a rebuilt surface, 1.19 eV below the prepared one in r²SCAN+rVV10, in which the Hf atom has already come out onto the surface, 6.3 Å from its site, and has 6 F as neighbours. An O and an F have also traded sites 8 Å from that atom, which gives 0.2 eV of that gain. The whole face can rebuild to a lower form. Its own record lists a doubt.", "r²SCAN+rVV10": 5.04, "HSE06-D3(BJ)": 4.71, "rev-vdW-DF2": 4.38, "RPBE": 3.41, "ωB97M-V": 4.98}], "agreement": {"margin": 0.03, "all methods but RPBE": {"on_each_member's_sign": {"agree": 4, "disagree": 0}, "on_each_pair's_order": {"agree": 6, "disagree": 0}}, "all methods": {"on_each_member's_sign": {"agree": 4, "disagree": 0}, "on_each_pair's_order": {"agree": 6, "disagree": 0}}, "HSE06-D3(BJ) against r²SCAN+rVV10": {"on_each_member's_sign": {"agree": 4, "disagree": 0}, "on_each_pair's_order": {"agree": 6, "disagree": 0}, "mean_difference": -0.28, "mean_absolute_difference_as_percent_of_the_mean_size": 6.8, "mean_absolute_difference_in_changes_between_members_as_percent_of_their_mean_size": 5.4}, "rev-vdW-DF2 against r²SCAN+rVV10": {"on_each_member's_sign": {"agree": 4, "disagree": 0}, "on_each_pair's_order": {"agree": 6, "disagree": 0}, "mean_difference": -0.63, "mean_absolute_difference_as_percent_of_the_mean_size": 15.3, "mean_absolute_difference_in_changes_between_members_as_percent_of_their_mean_size": 3.4}, "ωB97M-V against r²SCAN+rVV10": {"on_each_member's_sign": {"agree": 4, "disagree": 0}, "on_each_pair's_order": {"agree": 6, "disagree": 0}, "mean_difference": -0.01, "mean_absolute_difference_as_percent_of_the_mean_size": 0.7, "mean_absolute_difference_in_changes_between_members_as_percent_of_their_mean_size": 5.4}, "RPBE against r²SCAN+rVV10": {"on_each_member's_sign": {"agree": 4, "disagree": 0}, "on_each_pair's_order": {"agree": 6, "disagree": 0}, "mean_difference": -1.66, "mean_absolute_difference_as_percent_of_the_mean_size": 40.3, "mean_absolute_difference_in_changes_between_members_as_percent_of_their_mean_size": 4.4}}}]}